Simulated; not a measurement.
{"formula": "Fr2PbCl4", "space_group": "I4/mmm", "property": "refractive index and optical absorption", "method": {"name": "r²SCAN with spin–orbit coupling, by independent particles, with the shift that would give HSE06's gap without the coupling, and without excitons, local fields or phonons", "program": "dft", "known_error": "In our tests it missed 15 measured gaps of compounds of Tl, Pb or Bi by 0.4 eV on average, mostly too low, and eight refractive indices were 4% too high."}, "notes": ["Each transition is smeared by 0.1 eV, which limits how well an onset is placed.", "If this is a halide perovskite, its gap with the coupling is far too narrow: in our tests by 0.5 eV with germanium, and in static cubic cells by 1.1 to 2.1 with tin and 1.5 with lead.", "The remaining notes are on the crystal's structure and ground state.", "Nearly all the compounds of Fr from which the hull is built are copies of like elements' compounds, so a missing competing phase is likelier than usual.", "Without spin–orbit coupling, the gap in r²SCAN+rVV10 of a halide of Tl or Pb is typically about 10% too narrow.", "With spin–orbit coupling a gap in r²SCAN+rVV10 is usually too narrow, so it needn't be nearer the real one than the gap without."], "values": {"refractive_index_at_long_wavelengths": 1.84, "electronic_permittivity": 3.39, "refractive_index_at_589_nm": 1.97, "refractive_index_at_589_nm_by_polarisation": {"across c": 2.02, "along c": 1.86}, "birefringence_at_long_wavelengths": 0.057, "birefringence_at_589_nm": 0.152, "abbe_number": null, "onset_of_direct_absorption_at_1_per_μm_eV": 2.38, "onset_above_band_gap_eV": 0.0, "onset_of_direct_absorption_at_10_per_μm_eV": 3.81, "direct_absorption_at_589_nm_per_μm": 0, "efficiency_of_an_ideal_solar_cell_0.5_μm_thick_by_direct_absorption_percent": 14.7}, "structure": {"cell": {"a": 5.603, "c": 17.546}, "sites": [["Fr", "4e", 0, 0, 0.3594], ["Pb", "2a", 0, 0, 0], ["Cl", "4c", 0, 0.5, 0], ["Cl", "4e", 0, 0, 0.163]], "relaxed_in": "r²SCAN+rVV10", "starting_structure": "a guess, made by putting other elements into another crystal's structure, with its cell estimated from like compounds, by learned potentials and a fit to DFT's volumes"}, "ground_state": {"method": "r²SCAN+rVV10", "program": "dft", "energy_above_hull_meV_per_atom": 17, "magnetic_order": "none"}, "notes_on_the_results": {"notes": ["Every transition is moved up by 0.38 eV, which without the coupling would make the least direct gap 3.31 eV, as in HSE06. The coupling narrows r²SCAN's least direct gap by 0.93 eV, to 2.00 eV, which the shift makes 2.38 eV. It narrows r²SCAN's band gap by 0.93 eV, and the same change turns the 3.31 eV in HSE06 into 2.38 eV.", "Some polarisation reaches 1 per μm at 2.38 eV, and at 3.22 eV all of them do, a spread of 0.85 eV. By axis, it is first reached at 2.38 eV across c and 3.22 eV along c.", "Up to 9 eV, the mean ε₂, smoothed by 0.1 eV, has peaks of 1.9 at 4.2 eV, 2.9 at 5.7 eV and 2.4 at 6.9 eV.", "The mean index rises by 0.0774 from 656 to 486 nm, for an Abbe number of 12.5, which doesn't count, since the crystal absorbs at or near those wavelengths.", "Sunlight (AM1.5G) offers 7.8 mA/cm² above the band gap of 2.38 eV, of which a film 500 nm thick on a mirror, with no reflection at its front, absorbs 7.7. With only the radiative loss of a perfect absorber with that gap, a film's efficiency would be 14.7%.", "Without the coupling, by the same functional and shift, absorption would reach 1 per μm at 3.31 eV, which is at its band gap of 3.31 eV; the spread between polarisations would be 0.99 eV; the index at 589 nm would be 1.87; the Abbe number would be 15.7; a film's efficiency would be 2.2%."]}, "run_times": {"this_property": ["r²SCAN single point, 2 runs (7 atoms): 7 s (32 k-points) and 17 s (147 k-points) on 4 vCPUs (Intel Xeon).", "r²SCAN single point with band energies, 2 runs (7 atoms, 32 k-points): 10 s (bands at 16 k-points) and 27 s (bands at 51 k-points) on 4 vCPUs (Intel Xeon).", "HSE06 single point with band energies (7 atoms, 32 k-points, bands at 1 k-point): 9 s on 16 vCPUs (Intel Xeon).", "r²SCAN+SOC single point with band energies (7 atoms, 32 k-points, with a search for the band edges over many further k-points): 58 s on 16 vCPUs (Intel Xeon).", "r²SCAN+SOC single point with independent-particle optics (7 atoms, 147 k-points, 9,408-point k-mesh for the optics, 94 empty bands): 43 min on 32 vCPUs (Intel Xeon).", "r²SCAN single point with independent-particle optics (7 atoms, 147 k-points, 9,408-point k-mesh for the optics, 47 empty bands): 5.3 min on 16 vCPUs (Intel Xeon).", "r²SCAN single point with independent-particle optics (7 atoms, 75 k-points, 47 empty bands, k·p interpolation between the k-points): 2.8 min on 4 vCPUs (Intel Xeon).", "Together these used 25 vCPU-hours."]}}